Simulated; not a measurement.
{"property": "core-level binding energies and their shifts (XPS)", "surface": "bare α-Al₂O₃(0001)", "species": "SiF4 (silicon tetrafluoride), adsorbed whole. Its Si is bonded to 1 O of the surface; 2 of its F are each bonded to 1 Al of the surface. Within the slab 1 Al–O bond opened.", "structure_from": "r²SCAN+rVV10 in our DFT code relaxed it, after a search with a learned potential. It's the lowest structure found in which the adsorbate stays whole, and its reactions, which may lead lower, weren't searched for. In that functional it lies at -2.30 eV from the clean slab and the free adsorbate.", "series": ["Core levels after adsorption of the compounds SiX4 on bare α-Al₂O₃(0001), changing the ligands", "Core levels after adsorption of the compounds MF4 on bare α-Al₂O₃(0001), changing the central atom M", "Core levels after adsorption of SiF4 on bare oxides, changing the oxide", "Core levels after adsorption of SiF4 on α-Al₂O₃(0001), changing how the surface is ended"], "slab": "The slab was cut from the bulk crystal, with 4 Al–O₃–Al layers, of which the lowest is held. Its back is bare and relaxed. Here its cell has 56 Al, 84 O, Si and 4 F in all, on 1.37 nm², which makes 0.73 of the added species per nm².", "definition": "A binding energy is the energy that takes one electron out of that atom's core shell, with the other electrons relaxed and the nuclei held, as in the main line of an X-ray photoelectron spectrum (XPS). It counts from the clean face's vacuum level, with the substrate's own lines held where they are on the clean face, as spectra are aligned in practice. A measured spectrum counts from the sample's Fermi level, and so lies several eV lower, so it's the distances between the lines here, the substrate's included, that compare with one. A shift is this line less the other, so that a positive one is a higher binding energy. Its initial-state part is the change in the depth of the shell's Kohn–Sham level without a hole, and its final-state part is the rest, which is negative where the hole is better screened. Satellites, multiplets and vibrations are left out.", "method": "Plane-wave PAW DFT in VASP 6.6.1, in r²SCAN, HSE06 and PBEsol, all on that one structure, with a cutoff of 450 eV, real-space projectors, Gaussian smearing of 0.05 eV, the Γ point, and the Coulomb kernel cut off across the vacuum. The PAW files are Al_GW, O, Si_GW and F. Each energy is the difference of two self-consistent total energies, with and without the hole (ΔSCF). The hole is spherical and has no spin, and the rest of the core is frozen. The runs have no spin. The electron leaves the slab. Our own classical correction turns the thin slab, with a hole in every cell, into a thick solid with one hole. It treats the hole as a charge in a layered dielectric (after Komsa and Pasquarello, Phys. Rev. Lett. 110, 095505, 2013), whose permittivity is the slab's own answer to a field in r²SCAN. With a hole the bands' fillings are held, with few or no empty bands, so VASP's warnings of too few bands and of their order are expected. The energy is minimised until a step gains under 3 meV, or for at most 16 steps (twice, if those still gain over 30), in PBEsol from the ground state's orbitals, and then in each other functional from the last one's. That aims at the state which grows out of the ground state, though where the hole pulls an empty level down, electrons can drift into it. Charges are Bader's, from critic2, and count the hole's own. They're only a rough guide to a shift, since a hole makes its atom's basin swell, and the border between two atoms of one element moves easily. So a species' gain of Bader electrons overstates what the hole draws from the slab, most of all where its atom is bonded to the surface. A bond here is a distance within about 0.4 Å of the sum of two covalent radii.", "scale": "The calculation gives only differences, so each functional is made to match one measured line of each element, which no shift depends on: Si 2p3/2 at 107.1 eV in SiH4 gas (our estimate from the 107.3 eV that Ozaki et al., 2016 give for Si 2p, which we take for the doublet's centre); F 1s at 694.31 eV in HF gas (as given by Beach, 1985); O 1s at 539.9 eV in H2O gas (as given by Ozaki et al., 2016); Al 2p3/2 at 72.7 eV from the Fermi level in aluminium (as given by Preobrajenski et al., 2021), with HSE06 made to match r²SCAN on AlCl3 gas instead. ", "known_errors": "Our lab check was on OH, water and small molecules on oxides, half of them on TiO₂. r²SCAN missed 14 measured shifts between two lines of one element in one sample by 0.30 eV on average, or 11% of their mean size (HSE06 by 0.31 eV and PBEsol by 0.29 eV), and by 1.1 at most, and had the right sign in 14 of the 14 of 0.2 eV or more. It missed 4 distances between lines of unlike elements by 0.34 eV on average, or 0.16% (HSE06 by 0.26 eV and PBEsol by 0.53 eV), and by 0.5 at most. That met our own marks. It had no case like this one, with such a species on this sort of substrate, so these values' errors may be larger. The scale of Al is set in a metallic crystal, and carries over to other materials less well. On such scales r²SCAN's binding energies of gases were off from measurements by -0.1 to +0.1 eV for Sn, -1.2 to -0.3 eV for Ti, -1.1 to -0.3 eV for Cr, +0.3 to +0.4 eV for Fe and +0.2 to +0.9 eV for Co (at most 0.3%), and no other element was tested. A distance between such a line and another element's has that error too, and shifts between like compounds should be surer. On the molecules by which we chose the PAW files, r²SCAN's shifts differed on average from those of all-electron PySCF, whose whole core relaxes, by 0.18 eV for Si (7%; 6 molecules; 0.11 eV in the final-state part alone), 0.03 eV for F (3%; 8 molecules; 0.01 eV in the final-state part alone), 0.03 eV for O (2%; 8 molecules; 0.05 eV in the final-state part alone) and 0.15 eV for Al (6%; 6 molecules; 0.09 eV in the final-state part alone). In tests on a few insulators and semiconductors, a line moved by 0.03 eV on average and 0.16 at most with the holes twice as far apart, at the same coverage (21 holes, in PBEsol); by 0.03 eV on average and 0.10 at most with a thicker slab (9 holes, in PBEsol); by 0.01 eV on average and 0.08 at most with a finer k-mesh (15 holes, in PBEsol); by 0.03 eV on average and 0.13 at most with a cutoff of 600 eV and exact projectors (9 holes, in r²SCAN). Between our thin slabs of one compound, the distance of the substrate's own lines from each other varies by up to about 0.4 eV (0.7 in SrTiO₃). No shift of a surface species from a free molecule was checked against measurements, and such a one also has the error of the face's vacuum level. The lines are for this coverage, and include the field of the species in the other cells. In three PBEsol tests outside metals, a quarter of the coverage moved a line by 0.14 to 0.37 eV, or 14 to 27% of the species' change to the vacuum level. A line also depends on its structure: bonds 0.02 Å shorter moved one molecule's Hf 4f by 0.22 eV.", "doubts_on_the_structure": ["It counts as whole, but has 1 Si–F bond stretched by over 18%, and so has gone part of the way to a reaction."], "substrate": {"about": "Its own lines are of a hole on one atom near the clean slab's middle, which is only 3 Å under its outermost atoms, moved by their initial-state shifts to the mean of that element's atoms there.", "binding_energy_eV": {"Al 2p3/2": {"r²SCAN": 78.69, "HSE06": 78.57, "PBEsol": 78.47}, "O 1s": {"r²SCAN": 535.34, "HSE06": 535.24, "PBEsol": 535.46}}, "electronic_permittivity_in_the_slab's_middle_in_r²SCAN": 3.2, "change_of_the_vacuum_level_from_the_clean_face's_in_r²SCAN_eV": 0.41}, "lines": [{"line": "Si 2p3/2", "atom": "Si1", "which_is": "Si in SiF4, bonded to 4 F, and to O of the surface", "atoms_like_it_with_itself": 1, "bond_lengths_ang": {"F": [1.57, 1.57, 1.74, 1.89], "surface O": [1.66]}, "height_over_the_clean_face's_outermost_heavy_atom_ang": 1.9, "binding_energy_eV": {"r²SCAN": 109.96, "HSE06": 110.02, "PBEsol": 109.63}, "shifts": [{"from": "free SiF4's Si bonded to 4 F", "eV": {"r²SCAN": -1.92, "HSE06": -1.95, "PBEsol": -1.96}, "initial-state_part_in_r²SCAN_eV": -0.22, "final-state_part_in_r²SCAN_eV": -1.7}], "in_r²SCAN": {"bader_charge_without_and_with_the_hole_e": [3.27, 3.51], "species'_gain_of_bader_electrons_with_the_hole": 0.3, "correction_for_the_hole's_images_already_included_eV": 2.44}}, {"line": "F 1s", "atom": "F2", "which_is": "F in SiF4, bonded to Si, and to Al of the surface", "atoms_like_it_with_itself": 1, "bond_lengths_ang": {"Si": [1.89], "surface Al": [1.76]}, "height_over_the_clean_face's_outermost_heavy_atom_ang": 2.2, "binding_energy_eV": {"r²SCAN": 692.15, "HSE06": 692.05, "PBEsol": 692.1}, "shifts": [{"from": "free SiF4's F bonded to Si", "eV": {"r²SCAN": -2.42, "HSE06": -2.5, "PBEsol": -2.43}, "initial-state_part_in_r²SCAN_eV": -0.78, "final-state_part_in_r²SCAN_eV": -1.64}], "in_r²SCAN": {"bader_charge_without_and_with_the_hole_e": [-0.86, -0.04], "species'_gain_of_bader_electrons_with_the_hole": 0.14, "correction_for_the_hole's_images_already_included_eV": 2.44}}, {"line": "F 1s", "atom": "F3", "which_is": "F in SiF4, bonded to Si, and to Al of the surface", "atoms_like_it_with_itself": 1, "bond_lengths_ang": {"Si": [1.74], "surface Al": [1.84]}, "height_over_the_clean_face's_outermost_heavy_atom_ang": 1.9, "binding_energy_eV": {"r²SCAN": 692.75, "HSE06": 692.64, "PBEsol": 692.66}, "shifts": [{"from": "free SiF4's F bonded to Si", "eV": {"r²SCAN": -1.83, "HSE06": -1.91, "PBEsol": -1.87}, "initial-state_part_in_r²SCAN_eV": -0.24, "final-state_part_in_r²SCAN_eV": -1.59}], "in_r²SCAN": {"bader_charge_without_and_with_the_hole_e": [-0.87, -0.06], "species'_gain_of_bader_electrons_with_the_hole": 0.15, "correction_for_the_hole's_images_already_included_eV": 2.41}}, {"line": "F 1s", "atom": "F4", "which_is": "F in SiF4, bonded to Si", "atoms_like_it_with_itself": 2, "bond_lengths_ang": {"Si": [1.57]}, "height_over_the_clean_face's_outermost_heavy_atom_ang": 2.8, "binding_energy_eV": {"r²SCAN": 692.24, "HSE06": 692.18, "PBEsol": 692.18}, "shifts": [{"from": "free SiF4's F bonded to Si", "eV": {"r²SCAN": -2.33, "HSE06": -2.37, "PBEsol": -2.35}, "initial-state_part_in_r²SCAN_eV": -1.13, "final-state_part_in_r²SCAN_eV": -1.2}], "in_r²SCAN": {"bader_charge_without_and_with_the_hole_e": [-0.82, 0.01], "species'_gain_of_bader_electrons_with_the_hole": 0.13, "correction_for_the_hole's_images_already_included_eV": 2.57}}, {"line": "O 1s", "atom": "O5", "which_is": "surface O bonded to 2 Al, and to Si of the species", "atoms_like_it_with_itself": 1, "bond_lengths_ang": {"Al": [1.86, 2.0], "species Si": [1.66]}, "height_over_the_clean_face's_outermost_heavy_atom_ang": 0.3, "binding_energy_eV": {"r²SCAN": 537.64, "HSE06": 537.59, "PBEsol": 537.66}, "shifts": [{"from": "the substrate's own line", "eV": {"r²SCAN": 2.3, "HSE06": 2.35, "PBEsol": 2.19}, "initial-state_part_in_r²SCAN_eV": 1.84, "final-state_part_in_r²SCAN_eV": 0.46}], "in_r²SCAN": {"bader_charge_without_and_with_the_hole_e": [-1.65, -0.95], "correction_for_the_hole's_images_already_included_eV": 2.26}}, {"line": "Al 2p3/2", "atom": "Al6", "which_is": "surface Al bonded to 3 O, and to F of the species", "atoms_like_it_with_itself": 1, "bond_lengths_ang": {"O": [1.71, 1.72, 1.72], "species F": [1.84]}, "height_over_the_clean_face's_outermost_heavy_atom_ang": 0.3, "binding_energy_eV": {"r²SCAN": 79.02, "HSE06": 78.96, "PBEsol": 78.89}, "shifts": [{"from": "the substrate's own line", "eV": {"r²SCAN": 0.33, "HSE06": 0.39, "PBEsol": 0.41}, "initial-state_part_in_r²SCAN_eV": -0.21, "final-state_part_in_r²SCAN_eV": 0.54}], "in_r²SCAN": {"bader_charge_without_and_with_the_hole_e": [2.49, 2.98], "correction_for_the_hole's_images_already_included_eV": 2.18}}, {"line": "Al 2p3/2", "atom": "Al7", "which_is": "surface Al bonded to 3 O, and to F of the species", "atoms_like_it_with_itself": 1, "bond_lengths_ang": {"O": [1.69, 1.69, 1.86], "species F": [1.76]}, "height_over_the_clean_face's_outermost_heavy_atom_ang": 0.4, "binding_energy_eV": {"r²SCAN": 79.48, "HSE06": 79.43, "PBEsol": 79.32}, "shifts": [{"from": "the substrate's own line", "eV": {"r²SCAN": 0.79, "HSE06": 0.86, "PBEsol": 0.85}, "initial-state_part_in_r²SCAN_eV": 0.21, "final-state_part_in_r²SCAN_eV": 0.58}], "in_r²SCAN": {"bader_charge_without_and_with_the_hole_e": [2.49, 2.98], "correction_for_the_hole's_images_already_included_eV": 2.23}}], "agreement_of_the_functionals": {"shifts_whose_sign_they_agree_on": 7, "shifts_whose_sign_they_disagree_on": 0, "their_mean_span": "0.08 eV, or 5% of the shifts' mean size"}, "clean_face's_top_atoms'_binding_energies_in_r²SCAN_eV": ["Al bonded to 3 O, 0.0 Å deep: 79.04", "O bonded to 3 Al, 0.1 Å deep: 535.48", "Al bonded to 6 O, 1.0 Å deep: 78.19", "Al bonded to 6 O, 1.3 Å deep: 78.65"], "structure": {"about": "In Å, with z along the outward normal. The atoms with lines are numbered, and the rest of the species and the slab's nearest atoms follow.", "cell_ang": [[12.576, 0.0, 0.0], [-6.288, 10.891, 0.0], [0.0, 0.0, 20.0]], "atoms": ["Si1 0.00 0.00 0.00", "F2 -1.78 0.58 0.23", "F3 1.65 -0.54 -0.06", "F4 0.42 1.23 0.89", "O5 -0.34 0.26 -1.61", "Al6 2.48 -0.82 -1.67", "Al7 -2.11 0.80 -1.49", "F -0.44 -1.34 0.71", "O -2.25 2.38 -2.07", "O -3.23 -0.31 -2.11", "O 4.04 -1.40 -2.06", "O 2.25 0.81 -2.14", "O 1.21 -1.86 -2.20", "Al 0.75 1.27 -2.95", "Al -0.14 -1.46 -3.39", "O 0.34 2.78 -2.06", "O -1.30 -2.24 -2.11", "O -0.67 1.68 -4.15", "O 0.96 -0.20 -4.21", "O -4.87 1.69 -2.06", "Al -3.76 2.80 -2.95", "Al 1.65 -3.43 -2.96", "Al 5.19 -0.32 -2.92", "O 3.83 0.17 -4.24", "O 2.74 -2.48 -4.25", "Al -2.85 -1.83 -2.94", "O 3.14 -3.84 -2.06", "O -3.50 1.36 -4.24", "O 4.82 1.22 -2.07", "Al -4.66 0.22 -3.23", "Al 3.42 1.75 -3.23", "Al 4.31 -2.89 -3.20"]}, "run_times": ["the ground state of a slab in VASP, in PBEsol and then r²SCAN and then HSE06, with its answer to a field (145 atoms): 1,357 s on 16 vCPUs (AMD EPYC).", "a core hole of a slab in VASP, in PBEsol and then r²SCAN and then HSE06, 7 runs (145 atoms): 663 to 1,307 s each on 16 vCPUs (AMD EPYC, Intel Xeon)."]}